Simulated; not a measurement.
{"formula": "BaNdGaO4", "space_group": "P2_12_12_1", "property": "point defect", "of": {"defect": "Mg on Nd's site"}, "method": {"name": "r²SCAN supercell at one k-point, searched from several starting structures in PBEsol, relaxed in VASP, given its energies by single points in our DFT code, corrected for its size, and set against HSE06's band edges", "program": "VASP 6.6.1 for the supercells' structures, with our DFT code for their energies, our DFT code for the band edges and the permittivity, and pydefect 0.10.1 for the correction", "known_error": "Twenty-four acceptors' levels were 0.26 eV from measured ones on average, and mostly too deep; formation energies were 0.5 eV off for Schottky and Frenkel pairs, nearly all in halides, and a like calculation of neutral oxygen vacancies was 0.8 eV off. All those tests but the oxygen vacancies' had VASP's energies for the supercells, and not our DFT code's. The cells weren't relaxed again in our DFT code, which would usually change the energies only slightly. A capture's relaxation and emission peak are more sensitive to that."}, "notes": ["Charges from +3 to −1 were calculated, in a supercell of 112 atoms whose images lie 12.2 Å apart. There, at one mean-value k-point, away from Γ, VASP relaxed 17 defect structures with PBEsol, and then, with r²SCAN, the best at each charge that the defect held. A relaxation stops, often at its first step in the second functional, once it is predicted to gain under 4 meV more in the first or 8 meV in the second, and that gain is counted. One that runs out of steps may have up to 50 meV left. The size correction (after Kumagai and Oba) uses a static permittivity of 17.2 to 19.2 by axis.", "Aligned by the mean electrostatic potential, HSE06's valence-band top lies 0.76 eV below r²SCAN's, and its conduction-band bottom 0.23 eV above r²SCAN's, whose gap is 4.49 eV with the supercell's settings. The 4f electrons of Nd are held in the core, so any band edge, level or trapping that they would bring is left out. Unless it is said below, a deep level stays put while those edges move, so its depth changes by that edge's shift.", "The remaining notes are on the crystal's structure and ground state.", "Nd is calculated as trivalent, with its 4f electrons held in the core, so their moment and levels are left out. Its PAW file is pslibrary's, regenerated with an added f projector that was set by agreement with VASP.", "The gap in r²SCAN is usually too narrow, but the 4f levels that are left out, above all Pr's and Tb's, can really lie inside a wide gap, and make the real one narrower still."], "caution": "Some of these results are doubtful; see the notes after them.", "structure": {"cell": {"a": 5.861, "b": 7.113, "c": 9.942}, "sites": [["Ba", "4a", 0.0058, 0.0797, 0.4211], ["Nd", "4a", 0.0136, 0.2476, 0.7996], ["Ga", "4a", 0.0134, 0.5347, 0.4172], ["O", "4a", 0.0009, 0.9017, 0.9227], ["O", "4a", 0.1648, 0.7504, 0.4707], ["O", "4a", 0.2436, 0.4469, 0.3036], ["O", "4a", 0.2445, 0.9859, 0.183]], "relaxed_in": "r²SCAN", "starting_structure": "a measured one from the Crystallography Open Database"}, "values": {"host_band_gap_eV": 5.47, "stable_charges": null, "transition_levels": [{"charges": "+2/0", "above_valence_band_eV": null, "below_conduction_band_eV": null}, {"charges": "0/-1", "above_valence_band_eV": null, "below_conduction_band_eV": null}], "formation_energy_with_fermi_level_at_valence_band_top_eV": {"+2": null, "+1": null, "0": 2.97, "-1": 4.02}, "formation_energy_with_fermi_level_in_mid_gap_eV": 1.28, "growth_for_these_energies": {"favours_the_defect": "most", "chemical_potentials_from_elements_at_0_K_eV": {"Mg": -4.85, "Nd": -7.53}, "in_equilibrium_with": ["O₂ gas at 1000 K and 1 bar", "solid Ba₃Ga₄O₉ from the Materials Project", "solid Ba₆Nd₂Ga₄O₁₅ from the Materials Project", "solid MgO from the Materials Project"]}, "unpaired_electrons_outside_4f_shells": {"+2": null, "0": 1, "-1": 0}, "capture_of_a_carrier": {"charge_before": 0, "captures": "electron", "zero_phonon_line_eV": 4.42, "relaxation_energy_eV": 1.4, "mean_phonon_energy_meV": 50, "huang_rhys_factor": 27.8, "classical_barrier_to_nonradiative_capture_eV": 1.63, "emission_peak_if_radiative_eV": 3.02, "emission_width_at_300_K_eV": 0.72}}, "ground_state": {"method": "r²SCAN", "program": "our DFT code", "energy_above_hull_meV_per_atom": 0, "magnetic_order_without_4f_moments": "none"}, "notes_on_the_results": {"notes": ["The formation energies and levels are from single points in our DFT code with r²SCAN, at the same k-point, on the structures that VASP relaxed: the perfect cell's and the defect's at charges of +3, +2, +1, 0 and −1. The elements' energies are our DFT code's too, as the chemical potentials are. The structures, the spins, the orbitals that decide which states count and the relaxation that follows a capture are VASP's. So are r²SCAN's own gap and band edges above, and the energy by which the perfect crystal traps a carrier, which therefore compares only roughly with the energies here. Our DFT code holds the 4f electrons of Nd in the core too, with an f projector that was set by agreement with VASP.", "At a charge of −1, it has 5 O at 2.02 to 2.50 Å, where Nd had 8 O at 2.34 to 2.75 Å (of which 3 O are now 2.95 to 3.29 Å away), and lies 0.5 Å off the site. At a charge of 0, with one unpaired electron and 86% of the atoms' spin on two O, it has 5 O at 1.99 to 2.43 Å, where Nd had 8 O at 2.34 to 2.75 Å (of which 3 O are now 3.10 to 3.28 Å away), and lies 0.6 Å off the site. At a charge of +2, with one unpaired electron and 69% of the atoms' spin on two O, it has 7 O at 2.02 to 2.66 Å, where Nd had 8 O at 2.34 to 2.75 Å (of which 1 O is now 3.48 Å away), and lies 0.7 Å off the site, and one O atom has moved 1.7 Å off its site, and two O have formed a bond of 1.42 Å.", "At a charge of 0 the defect can capture an electron from the conduction-band bottom, which frees 4.42 eV. The atoms then move, by 4.1 amu^½ Å in mass-weighted distance, and give 1.40 eV to phonons, so the emission peaks at 3.02 eV. Of that relaxation, 0.29 eV is the correction for the cell's size, mostly for the ions' polarisation beyond it. The motion and its forces are only those within the cell. By the forces that set off that motion, the phonons' mean energy is 50 meV, and so the Huang–Rhys factor is 28. That makes the band 0.63 eV wide at half its height in the cold, and 0.72 eV at 300 K. The two states' parabolas cross 1.6 eV up, which is the classical barrier to capture without light. Any error in HSE06's gap passes into these energies. Stiff modes rule the phonons' mean energy, so the Huang–Rhys factor is a lower bound. The electron is taken from its band's edge, though by this method it first traps itself in this crystal, by 0.83 eV, which would lower the zero-phonon line by as much. In our tests in GaN, this method's emission peaks were 0.15 to 0.9 eV too low.", "O₂ is taken as no richer than at 1000 K and 1 bar, and all else is at 0 K. With the Fermi level less than 1.45 eV below the conduction-band bottom its energy is below zero, so it would form until it had pushed the Fermi level back.", "Only the nearest neighbours are listed, so longer bonds may be left out. HSE06 often makes so wide a gap too narrow, by a few tenths of an eV or, in the widest, by over 2 eV, so levels may lie further from one edge or both than is given, and one just inside the true gap may be missed. The edges' error also passes into the formation energies of charged states, and of those with a shallow or localised carrier.", "With two or more holes, this defect may have a lower structure than the search found, since two O atoms can then bond, and not every pair was tried. So the values that this is likeliest to change aren't given, and the others are for the structures that were found."]}, "run_times": {"this_property": ["Our DFT code, r²SCAN single point (28 atoms, 24 k-points): 18 s on 4 vCPUs (AMD EPYC).", "Our DFT code, HSE06 single point with band energies (28 atoms, 18 k-points, bands at 2 k-points): 4.8 min on 16 vCPUs (Intel Xeon).", "Our DFT code, r²SCAN single point with band energies (28 atoms, 60 k-points, bands at 4 k-points): 39 s on 4 vCPUs (AMD EPYC).", "Our DFT code, r²SCAN DFPT Γ-point phonons, permittivity and Born charges with their ground state (28 atoms, 24 k-points, 96-point k-mesh for the field's response in a reduced basis): 17 min on 16 vCPUs (AMD EPYC).", "pydefect, finite-size charge corrections, 20 runs: 2 to 3 s each on 4 vCPUs, summing to 54 s.", "Our DFT code, r²SCAN single point, 6 runs (112 atoms, 1 k-point): from 14 s to 56 s (spin-polarised) on 16 vCPUs (Intel Xeon), summing to 3.1 min.", "Its runs, timed or not, include those on the perfect crystal, and any on an element, but not those behind its hull of competing phases."]}}